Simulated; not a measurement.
{"material": "Mo(110) on ZnGa₂O₄(001) (spinel structure)", "family": "metal films on oxides and halides", "design": {"metal": "Mo(110)", "substrate": "ZnGa2O4(001)"}, "interface": "Mo(110) on ZnGa₂O₄(001) (spinel structure)", "metal_structure": "bcc", "model": "A clean film on a clean face, at 0 K. It is strained to a common cell with at least six of its atoms to a layer, and never to a smaller one or a multiple of that, even where the two lattices match, so it usually meets the face at many different sites. The work of adhesion is the work to part them, or twice the metal's surface energy if that is less. The contact angle follows from it by the Young–Dupré equation.", "method": "r²SCAN+rVV10 with PAW at 450 eV, in the DFT code. The learned potential PET-MAD searched for the face's reconstruction and the film's placing, and DFT relaxed the lowest that it found, with the ceramic's lower half held and the film's outer layers rigid. There is no dipole correction. Each material's crystal and surface energy, and an insulator's band edges, were calculated once beforehand, and aren't among this design's timed runs.", "check_against_measurements": {"summary": "The work of adhesion was compared with published wetting, mostly read at second hand (Harding 1970, Ogino 1973, Li 1992, Gladkikh 2015, and others). Nearly all is of liquid drops, whose works were divided by 0.78, the median ratio of the liquids' measured tensions to the calculated surface energies. On 46 pairs, changes were 0.73 J/m² off, against 0.84 for predicting none, but changes of substrate alone were no better than predicting none, and Fe, Co and Ni on silica came out about 1 J/m² too low. So the least change is supported only for a change of metal. A single contact angle, fitted to all pairs, does better, at 0.60. Pairs that reacted in the laboratory were left out, though some are allowed here, such as Ti on MgO. The angle was not scored, and the height and the barrier are unchecked. Three pairs that were found later, on Y₂O₃ and BaTiO₃, were missed by 0.4 to 0.6 J/m², and leave those figures nearly as they are. Only 16 of the listed crystals were compared, so the rest are unchecked, as are films of Sb, Bi and compounds.", "properties": {"work of adhesion": {"bar": "missed, with an error in a change of 0.73 J/m² where at most 0.45 was allowed, and 73% of signs right where 80% were needed", "least_change_taken_as_resolved": "0.8 J/m²"}}, "failed": {"a work of adhesion's change between two substrates": "an error in a change of 0.68 J/m², against a bar of 0.45 and 0.60 for predicting no change"}}, "warnings": ["This face is polar, so half of its outermost plane was moved to the slab's other side. A real one may be compensated otherwise.", "A barrier below about 1 eV may be no barrier at all, since r²SCAN's Fermi level stops near its own conduction edge, which lies up to 0.8 eV below HSE06's."], "work_of_adhesion_J_per_m2": 1.63, "work_to_part_J_per_m2": 1.63, "work_to_part_before_sides_relax_J_per_m2": 2.61, "work_to_part_by_PET_MAD_J_per_m2": 1.22, "given_back_as_sides_relax_J_per_m2": {"film": 0.25, "ceramic": 0.73}, "contact_angle_degrees": 121, "metal_surface_energy_J_per_m2": 3.37, "ceramic_surface_energy_mean_of_both_faces_J_per_m2": 1.59, "first_layer_above_highest_ceramic_atom_angstrom": 1.88, "first_layer_to_nearest_ceramic_atom": {"Mo–Zn": {"least_angstrom": 2.48, "mean_angstrom": 3.46, "film_atoms": 19, "film_atoms_near_the_least": 4, "near_means_within_angstrom": 0.35}, "Mo–O": {"least_angstrom": 2.19, "mean_angstrom": 2.55, "film_atoms": 19, "film_atoms_near_the_least": 12, "near_means_within_angstrom": 0.35}, "Mo–Ga": {"least_angstrom": 2.61, "mean_angstrom": 3.07, "film_atoms": 19, "film_atoms_near_the_least": 9, "near_means_within_angstrom": 0.35}}, "in_the_top_angstrom_of_a_cell_of_the_bare_face": "1 Zn, 8 O and 4 Ga", "area_angstrom2": 138.0, "film_principal_strains": [0.0294, 0.0098], "angle_as_laid_between_film_shortest_in_plane_bond_and_face_shortest_repeat_degrees": 18.4, "k_mesh": [3, 2, 1], "electron_barrier_with_HSE06_edges_eV": 0.57, "ceramic_HSE06_gap_on_its_mesh_eV": 4.47, "barrier_range_over_the_middle_atoms_eV": 0.83, "barrier_definition": "The bulk's HSE06 conduction edge, lined up on the electrostatic potential at the slab's middle atoms, less the slab's r²SCAN+rVV10 Fermi level. The range is the span of those atoms' line-ups. That span is between single sites of a thin, relaxed slab, and isn't the mean's error. In 173 test designs the innermost atoms alone moved the mean by at most about 0.25 eV.", "bulk_HSE06_and_r2SCAN_edges_seconds_on_16_CPUs": 36, "structure_relaxed_by_PET_MAD": {"cell_angstrom": [[5.874, 5.874, 0.0], [-11.747, 11.747, 0.0], [0.0, 0.0, 26.731]], "elements": ["Zn", "Zn", "O", "O", "O", "O", "O", "O", "O", "O", "Ga", "Ga", "Ga", "Ga", "Ga", "Ga", "Ga", "Ga", "O", "O", "O", "O", "O", "O", "O", "O", "Zn", "Zn", "Zn", "Zn", "O", "O", "O", "O", "O", "O", "O", "O", "Ga", "Ga", "Ga", "Ga", "Ga", "Ga", "Ga", "Ga", "O", "O", "O", "O", "O", "O", "O", "O", "Zn", "Zn", "Zn", "Zn", "O", "O", "O", "O", "O", "O", "O", "O", "Ga", "Ga", "Ga", "Ga", "Ga", "Ga", "Ga", "Ga", "O", "O", "O", "O", "O", "O", "O", "O", "Zn", "Zn", "Zn", "Zn", "O", "O", "O", "O", "O", "O", "O", "O", "Ga", "Ga", "Ga", "Ga", "Ga", "Ga", "Ga", "Ga", "O", "O", "O", "O", "O", "O", "O", "O", "Zn", "Zn", "Mo", "Mo", "Mo", "Mo", "Mo", "Mo", "Mo", "Mo", "Mo", "Mo", "Mo", "Mo", "Mo", "Mo", "Mo", "Mo", "Mo", "Mo", "Mo", "Mo", "Mo", "Mo", "Mo", "Mo", "Mo", "Mo", "Mo", "Mo", "Mo", "Mo", "Mo", "Mo", "Mo", "Mo", "Mo", "Mo", "Mo", "Mo", "Mo", "Mo", "Mo", "Mo", "Mo", "Mo", "Mo", "Mo", "Mo", "Mo", "Mo", "Mo", "Mo", "Mo", "Mo", "Mo", "Mo", "Mo", "Mo", "Mo", "Mo", "Mo", "Mo", "Mo", "Mo", "Mo", "Mo", "Mo", "Mo", "Mo", "Mo", "Mo", "Mo", "Mo", "Mo", "Mo", "Mo", "Mo"], "positions_angstrom": [[2.903, 7.26, 5.5], [-2.971, 13.133, 5.5], [-0.075, 11.529, 5.812], [-5.949, 17.402, 5.812], [0.06, 5.662, 5.837], [-5.813, 11.536, 5.837], [0.049, 8.982, 5.816], [-5.825, 14.856, 5.816], [-0.064, 3.116, 5.792], [-5.938, 8.99, 5.792], [-7.298, 16.054, 5.978], [-1.425, 10.181, 5.978], [-1.386, 4.456, 6.042], [-7.26, 10.33, 6.042], [1.412, 4.307, 5.982], [-4.461, 10.18, 5.982], [1.374, 10.328, 6.044], [-4.499, 16.202, 6.044], [2.925, 5.505, 5.52], [-2.948, 11.378, 5.52], [-2.939, 5.584, 6.001], [-8.812, 11.458, 6.001], [2.936, 3.104, 6.032], [-2.938, 8.978, 6.032], [-2.947, 3.091, 5.965], [-8.821, 8.965, 5.965], [-0.017, 7.323, 6.826], [-5.89, 13.197, 6.826], [-0.024, 1.449, 6.78], [-5.898, 7.323, 6.78], [1.624, 4.416, 7.949], [-4.25, 10.29, 7.949], [-4.261, 4.379, 7.982], [-10.135, 10.252, 7.982], [4.241, 4.427, 7.955], [-1.633, 10.301, 7.955], [-1.622, 4.367, 7.987], [-7.496, 10.241, 7.987], [-8.805, 14.648, 7.93], [-2.932, 8.774, 7.93], [2.927, 8.798, 8.084], [-2.947, 14.672, 8.084], [-2.933, 5.865, 7.937], [-8.807, 11.738, 7.937], [2.926, 5.813, 8.22], [-2.947, 11.686, 8.22], [-1.61, 7.318, 8.068], [-7.484, 13.192, 8.068], [4.234, 7.297, 8.084], [-1.64, 13.171, 8.084], [-4.289, 7.318, 7.998], [-10.163, 13.192, 7.998], [1.628, 7.296, 8.074], [-4.246, 13.17, 8.074], [-0.0, 10.279, 9.057], [-5.874, 16.152, 9.057], [-0.0, 4.405, 9.057], [-5.874, 10.279, 9.057], [-2.966, 8.675, 9.926], [-8.806, 14.557, 9.991], [2.919, 8.63, 10.044], [-2.921, 14.508, 10.097], [-2.957, 5.989, 9.983], [-8.813, 11.851, 9.958], [2.918, 5.979, 10.164], [-2.91, 11.903, 10.139], [1.444, 1.434, 9.941], [-4.424, 7.332, 9.949], [1.453, 7.33, 10.186], [-4.397, 13.2, 10.178], [-1.461, 7.334, 10.007], [-7.327, 13.214, 10.0], [4.388, 7.334, 10.158], [-1.456, 13.243, 10.005], [-0.002, 8.695, 10.198], [-5.801, 14.558, 10.276], [-0.018, 2.809, 10.153], [-5.935, 8.667, 10.239], [0.041, 5.991, 10.301], [-5.802, 11.845, 10.212], [-0.078, 0.088, 10.232], [-5.98, 6.024, 10.211], [2.957, 4.335, 11.306], [-2.93, 10.19, 11.15], [-2.904, 4.351, 11.124], [-8.79, 10.307, 11.184], [-1.434, 7.417, 11.958], [-7.183, 13.138, 11.904], [-1.294, 1.562, 12.172], [-7.057, 7.343, 12.695], [1.296, 1.444, 11.863], [-4.551, 7.318, 11.886], [1.283, 7.487, 12.216], [-4.531, 13.088, 12.291], [-0.114, 6.029, 12.341], [-5.881, 11.654, 12.176], [5.836, 5.875, 12.201], [-0.042, 11.733, 12.17], [-0.026, 8.913, 12.156], [-5.769, 14.62, 12.275], [0.031, 3.005, 12.074], [-5.76, 8.804, 12.216], [1.488, 4.137, 12.717], [-4.477, 10.236, 12.356], [1.312, 10.356, 12.273], [-4.481, 16.134, 12.421], [-1.362, 10.324, 12.328], [-7.204, 16.172, 12.587], [-1.292, 4.45, 12.295], [-7.135, 10.179, 12.35], [-3.019, 6.518, 12.72], [-8.842, 13.314, 12.8], [-9.227, 19.793, 14.524], [-10.379, 22.442, 14.523], [-11.667, 24.9, 14.632], [-2.622, 13.089, 14.47], [-3.857, 15.553, 14.544], [-5.051, 17.935, 14.814], [-6.539, 20.142, 14.755], [-7.655, 22.632, 14.579], [-8.902, 25.371, 14.905], [-10.017, 27.752, 14.536], [-1.178, 15.873, 14.578], [-2.212, 18.161, 14.934], [-3.652, 20.721, 14.756], [-4.883, 22.939, 14.685], [-6.118, 25.455, 14.728], [-13.22, 22.062, 14.54], [0.532, 18.721, 14.622], [-6.724, 15.131, 14.72], [-7.908, 17.459, 14.611], [-9.916, 18.603, 16.74], [-11.174, 21.084, 16.716], [-12.411, 23.571, 16.7], [-3.404, 11.543, 16.69], [-4.641, 14.02, 16.755], [-5.892, 16.474, 16.787], [-7.191, 18.93, 16.801], [-8.435, 21.393, 16.741], [-9.624, 23.868, 16.8], [-10.91, 26.392, 16.764], [-1.904, 14.319, 16.703], [-3.094, 16.751, 16.829], [-4.365, 19.281, 16.826], [-5.646, 21.708, 16.806], [-6.853, 24.16, 16.791], [-8.084, 26.706, 16.834], [-0.252, 17.085, 16.789], [-1.555, 19.584, 16.858], [-2.826, 22.048, 16.804], [-9.16, 20.019, 19.008], [-10.396, 22.492, 19.008], [-11.633, 24.965, 19.008], [-2.668, 12.909, 19.008], [-3.904, 15.382, 19.008], [-5.141, 17.855, 19.008], [-6.378, 20.328, 19.008], [-7.614, 22.801, 19.008], [-8.851, 25.274, 19.008], [-10.087, 27.748, 19.008], [-1.122, 15.691, 19.008], [-2.359, 18.164, 19.008], [-3.595, 20.637, 19.008], [-4.832, 23.11, 19.008], [-6.068, 25.584, 19.008], [-13.178, 22.183, 19.008], [0.424, 18.473, 19.008], [-6.687, 15.073, 19.008], [-7.923, 17.546, 19.008], [-9.933, 18.628, 21.231], [-11.169, 21.101, 21.231], [-12.406, 23.574, 21.231], [-3.441, 11.518, 21.231], [-4.677, 13.991, 21.231], [-5.914, 16.464, 21.231], [-7.15, 18.937, 21.231], [-8.387, 21.41, 21.231], [-9.624, 23.883, 21.231], [-10.86, 26.356, 21.231], [-1.895, 14.3, 21.231], [-3.132, 16.773, 21.231], [-4.368, 19.246, 21.231], [-5.605, 21.719, 21.231], [-6.841, 24.192, 21.231], [-8.078, 26.666, 21.231], [-0.349, 17.082, 21.231], [-1.586, 19.555, 21.231], [-2.822, 22.028, 21.231]]}, "structure_relaxed_by_DFT": {"cell_angstrom": [[5.874, 5.874, 0.0], [-11.747, 11.747, 0.0], [0.0, 0.0, 26.731]], "elements": ["Zn", "Zn", "O", "O", "O", "O", "O", "O", "O", "O", "Ga", "Ga", "Ga", "Ga", "Ga", "Ga", "Ga", "Ga", "O", "O", "O", "O", "O", "O", "O", "O", "Zn", "Zn", "Zn", "Zn", "O", "O", "O", "O", "O", "O", "O", "O", "Ga", "Ga", "Ga", "Ga", "Ga", "Ga", "Ga", "Ga", "O", "O", "O", "O", "O", "O", "O", "O", "Zn", "Zn", "Zn", "Zn", "O", "O", "O", "O", "O", "O", "O", "O", "Ga", "Ga", "Ga", "Ga", "Ga", "Ga", "Ga", "Ga", "O", "O", "O", "O", "O", "O", "O", "O", "Zn", "Zn", "Zn", "Zn", "O", "O", "O", "O", "O", "O", "O", "O", "Ga", "Ga", "Ga", "Ga", "Ga", "Ga", "Ga", "Ga", "O", "O", "O", "O", "O", "O", "O", "O", "Zn", "Zn", "Mo", "Mo", "Mo", "Mo", "Mo", "Mo", "Mo", "Mo", "Mo", "Mo", "Mo", "Mo", "Mo", "Mo", "Mo", "Mo", "Mo", "Mo", "Mo", "Mo", "Mo", "Mo", "Mo", "Mo", "Mo", "Mo", "Mo", "Mo", "Mo", "Mo", "Mo", "Mo", "Mo", "Mo", "Mo", "Mo", "Mo", "Mo", "Mo", "Mo", "Mo", "Mo", "Mo", "Mo", "Mo", "Mo", "Mo", "Mo", "Mo", "Mo", "Mo", "Mo", "Mo", "Mo", "Mo", "Mo", "Mo", "Mo", "Mo", "Mo", "Mo", "Mo", "Mo", "Mo", "Mo", "Mo", "Mo", "Mo", "Mo", "Mo", "Mo", "Mo", "Mo", "Mo", "Mo", "Mo"], "positions_angstrom": [[2.903, 7.26, 5.5], [-2.971, 13.133, 5.5], [-0.075, 11.529, 5.812], [-5.949, 17.402, 5.812], [0.06, 5.662, 5.837], [-5.813, 11.536, 5.837], [0.049, 8.982, 5.816], [-5.825, 14.856, 5.816], [-0.064, 3.116, 5.792], [-5.938, 8.99, 5.792], [-7.298, 16.054, 5.978], [-1.425, 10.181, 5.978], [-1.386, 4.456, 6.042], [-7.26, 10.33, 6.042], [1.412, 4.307, 5.982], [-4.461, 10.18, 5.982], [1.374, 10.328, 6.044], [-4.499, 16.202, 6.044], [2.925, 5.505, 5.52], [-2.948, 11.378, 5.52], [-2.939, 5.584, 6.001], [-8.812, 11.458, 6.001], [2.936, 3.104, 6.032], [-2.938, 8.978, 6.032], [-2.947, 3.091, 5.965], [-8.821, 8.965, 5.965], [-0.017, 7.323, 6.826], [-5.89, 13.197, 6.826], [-0.024, 1.449, 6.78], [-5.898, 7.323, 6.78], [1.624, 4.416, 7.949], [-4.25, 10.29, 7.949], [-4.261, 4.379, 7.982], [-10.135, 10.252, 7.982], [4.241, 4.427, 7.955], [-1.633, 10.301, 7.955], [-1.622, 4.367, 7.987], [-7.496, 10.241, 7.987], [-8.805, 14.648, 7.93], [-2.932, 8.774, 7.93], [2.927, 8.798, 8.084], [-2.947, 14.672, 8.084], [-2.933, 5.865, 7.937], [-8.807, 11.738, 7.937], [2.926, 5.813, 8.22], [-2.947, 11.686, 8.22], [-1.61, 7.318, 8.068], [-7.484, 13.192, 8.068], [4.234, 7.297, 8.084], [-1.64, 13.171, 8.084], [-4.289, 7.318, 7.998], [-10.163, 13.192, 7.998], [1.628, 7.296, 8.074], [-4.246, 13.17, 8.074], [0.0, 10.279, 9.057], [-5.874, 16.152, 9.057], [0.0, 4.405, 9.057], [-5.874, 10.279, 9.057], [-2.961, 8.67, 9.916], [-8.78, 14.568, 9.97], [2.926, 8.643, 10.007], [-2.925, 14.512, 10.082], [-2.952, 5.998, 9.967], [-8.826, 11.851, 9.936], [2.938, 6.019, 10.124], [-2.904, 11.888, 10.12], [1.447, 1.44, 9.97], [-4.431, 7.33, 9.959], [1.46, 7.357, 10.169], [-4.383, 13.191, 10.211], [-1.449, 7.353, 10.002], [-7.303, 13.208, 9.995], [4.403, 7.36, 10.168], [-1.459, 13.235, 10.059], [0.006, 8.7, 10.172], [-5.795, 14.562, 10.299], [-0.026, 2.814, 10.12], [-5.92, 8.653, 10.211], [0.03, 6.03, 10.197], [-5.789, 11.843, 10.17], [-0.077, 0.1, 10.267], [-5.961, 6.017, 10.182], [2.949, 4.394, 11.246], [-2.929, 10.186, 11.154], [-2.937, 4.34, 11.078], [-8.82, 10.322, 11.202], [-1.372, 7.403, 11.948], [-7.176, 13.054, 11.864], [-1.316, 1.676, 12.158], [-7.13, 7.272, 12.529], [1.337, 1.55, 11.87], [-4.523, 7.287, 11.891], [1.346, 7.487, 12.152], [-4.473, 13.027, 12.244], [-0.011, 5.977, 12.218], [-5.9, 11.599, 12.147], [5.786, 5.965, 12.272], [-0.038, 11.691, 12.148], [-0.019, 8.885, 12.172], [-5.683, 14.576, 12.337], [0.037, 3.081, 12.077], [-5.769, 8.754, 12.219], [1.285, 4.509, 12.325], [-4.497, 10.199, 12.313], [1.31, 10.322, 12.231], [-4.479, 16.143, 12.454], [-1.361, 10.29, 12.299], [-7.386, 16.341, 12.66], [-1.393, 4.532, 12.269], [-7.154, 10.132, 12.308], [-2.952, 6.451, 12.641], [-8.739, 13.599, 12.723], [-9.352, 19.67, 14.415], [-10.439, 22.323, 14.491], [-11.799, 24.84, 14.587], [-2.717, 12.941, 14.344], [-3.901, 15.392, 14.563], [-5.171, 17.712, 14.792], [-6.658, 19.979, 14.609], [-7.727, 22.525, 14.526], [-9.008, 25.231, 14.827], [-10.121, 27.66, 14.485], [-1.232, 15.743, 14.538], [-2.38, 18.058, 14.81], [-3.814, 20.461, 14.813], [-4.958, 22.787, 14.633], [-6.236, 25.299, 14.652], [-13.303, 21.997, 14.52], [0.482, 18.544, 14.615], [-6.849, 14.982, 14.636], [-8.093, 17.28, 14.544], [-10.05, 18.466, 16.694], [-11.269, 20.94, 16.664], [-12.518, 23.447, 16.657], [-3.506, 11.413, 16.676], [-4.722, 13.887, 16.711], [-6.019, 16.32, 16.753], [-7.316, 18.782, 16.726], [-8.52, 21.24, 16.683], [-9.739, 23.736, 16.728], [-10.999, 26.269, 16.729], [-1.978, 14.187, 16.686], [-3.171, 16.607, 16.773], [-4.495, 19.116, 16.792], [-5.776, 21.559, 16.768], [-6.955, 24.007, 16.728], [-8.19, 26.577, 16.76], [-0.361, 16.962, 16.721], [-1.656, 19.411, 16.779], [-2.945, 21.91, 16.765], [-9.259, 19.885, 18.926], [-10.496, 22.358, 18.926], [-11.732, 24.831, 18.926], [-2.767, 12.775, 18.926], [-4.004, 15.248, 18.926], [-5.24, 17.721, 18.926], [-6.477, 20.194, 18.926], [-7.713, 22.667, 18.926], [-8.95, 25.14, 18.926], [-10.186, 27.613, 18.926], [-1.221, 15.557, 18.926], [-2.458, 18.03, 18.926], [-3.694, 20.503, 18.926], [-4.931, 22.976, 18.926], [-6.168, 25.449, 18.926], [-13.278, 22.049, 18.926], [0.324, 18.339, 18.926], [-6.786, 14.939, 18.926], [-8.022, 17.412, 18.926], [-10.032, 18.494, 21.149], [-11.268, 20.967, 21.149], [-12.505, 23.44, 21.149], [-3.54, 11.384, 21.149], [-4.776, 13.857, 21.149], [-6.013, 16.33, 21.149], [-7.25, 18.803, 21.149], [-8.486, 21.276, 21.149], [-9.723, 23.749, 21.149], [-10.959, 26.222, 21.149], [-1.994, 14.166, 21.149], [-3.231, 16.639, 21.149], [-4.467, 19.112, 21.149], [-5.704, 21.585, 21.149], [-6.94, 24.058, 21.149], [-8.177, 26.531, 21.149], [-0.448, 16.948, 21.149], [-1.685, 19.421, 21.149], [-2.922, 21.894, 21.149]]}, "run_times": ["search of a film's placings with PET-MAD (188 atoms): 340 s on 16 vCPUs (AMD EPYC).", "r²SCAN+rVV10 relaxation of a slab, 5 runs (76 to 188 atoms): 77 to 2,015 s each on 16 vCPUs (AMD EPYC).", "r²SCAN+rVV10 levels of a slab (188 atoms): 139 s on 16 vCPUs (AMD EPYC)."]}